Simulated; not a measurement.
{"formula": "Ca3AlN3", "space_group": "P2_1/c", "property": "Seebeck coefficient against doping and temperature", "of": {"carriers": "electrons"}, "method": {"name": "Boltzmann equation at a constant relaxation time, on r²SCAN's bands with spin–orbit coupling", "program": "The DFT code and BoltzTraP2 26.3.1", "known_error": "In our only tests with gaps over 1 eV in r²SCAN, on three oxides and TiCoSb, whose gaps reach 2.2 eV, it fell short of all 14 measured coefficients, typically by a third. Our checks add no k-points between the lines that a note describes, so a value can occasionally be off by several times what they show, above all where many bands cross near an edge, as in a supercell."}, "notes": ["Each mass is that of one parabolic band with as many electrons and the same conductivity or Seebeck coefficient.", "The values without an axis are for grains of all orientations side by side. In so low a symmetry the axes are the conductivity's principal ones, which are found anew at each doping and temperature.", "While one sign of carrier conducts, the coefficient depends on how the relaxation time changes with energy, and not on its length. The second set of values has scattering in proportion to the density of states, which in doped crystals missed measurements by more, nearly always falling short, and sometimes had the wrong sign.", "Doping only moves the Fermi level in the static crystal's bands, which is crude at 10²¹ per cm³. Phonon drag and polarons are left out, and whether the crystal can be so doped or so heated isn't calculated.", "The remaining notes are on the crystal's structure and ground state.", "The gap in r²SCAN is typically 20 to 30% too narrow, by our tests."], "caution": "Some of these results are doubtful; see the notes after them.", "values": {"net_doping_per_cm3": [1e+18, 1e+19, 1e+20, 1e+21], "seebeck_coefficient_microvolt_per_K": {"300 K": [-392, -212, -133, -93], "600 K": [-621, -428, -263, -140], "900 K": [-727, -530, -339, -170]}, "seebeck_coefficient_with_scattering_by_density_of_states_microvolt_per_K": {"300 K": [-326, -142, 1, 62], "600 K": [-474, -278, -99, 32], "900 K": [-568, -371, -178, -17]}, "seebeck_coefficient_by_axis_microvolt_per_K": {"best conducting": {"300 K": [-390, -208, -163, -104], "600 K": [-651, -457, -289, -147], "900 K": [-742, -544, -352, -172]}, "second": {"300 K": [-401, -224, -123, -84], "600 K": [-607, -414, -250, -133], "900 K": [-717, -520, -330, -166]}, "third": {"300 K": [-384, -201, -102, -77], "600 K": [-590, -396, -233, -134], "900 K": [-710, -513, -325, -172]}}, "conductivity_over_relaxation_time_1e18_per_ohm_m_s": {"300 K": [0.063, 0.6, 3.8, 18], "600 K": [0.028, 0.27, 2.3, 15], "900 K": [0.017, 0.17, 1.7, 13]}, "conductivity_over_relaxation_time_by_axis_1e18_per_ohm_m_s": {"best conducting": {"300 K": [0.07, 0.66, 4.4, 28], "600 K": [0.035, 0.35, 3.1, 23], "900 K": [0.024, 0.24, 2.3, 20]}, "second": {"300 K": [0.065, 0.62, 4.1, 17], "600 K": [0.029, 0.28, 2.4, 15], "900 K": [0.017, 0.17, 1.6, 12]}, "third": {"300 K": [0.053, 0.5, 2.8, 8.5], "600 K": [0.02, 0.19, 1.5, 8.1], "900 K": [0.011, 0.11, 1.0, 7.3]}}, "fermi_level_above_the_conduction_band_bottom_eV": {"300 K": [-0.05, 0.02, 0.12, 0.21], "600 K": [-0.21, -0.09, 0.04, 0.18], "900 K": [-0.42, -0.24, -0.06, 0.14]}, "conductivity_mass_in_electron_masses": {"300 K": [0.45, 0.47, 0.75, 1.6], "600 K": [1.0, 1.0, 1.2, 1.8], "900 K": [1.6, 1.6, 1.7, 2.1]}, "seebeck_mass_in_electron_masses": {"300 K": [0.45, 0.49, 1.1, 3.3], "600 K": [1.3, 1.4, 1.8, 2.8], "900 K": [2.0, 2.0, 2.1, 2.5]}, "highest_power_factor_over_relaxation_time_1e10_W_per_m_K2_s": {"300 K": 16, "600 K": 30, "900 K": 38}, "doping_at_that_power_factor_per_cm3": {"300 K": 8e+20, "600 K": 9e+20, "900 K": 1e+21}, "seebeck_coefficient_at_that_power_factor_microvolt_per_K": {"300 K": -104, "600 K": -147, "900 K": -170}, "gap_of_these_bands_eV": 3.1}, "structure": {"cell": {"a": 6.854, "b": 6.099, "c": 9.761, "beta": 93.83}, "sites": [["Ca", "4e", 0.076, 0.1419, 0.1495], ["Ca", "4e", 0.3529, 0.7175, 0.8047], ["Ca", "4e", 0.3729, 0.2069, 0.9238], ["Al", "4e", 0.1601, 0.5904, 0.0601], ["N", "4e", 0.1033, 0.0389, 0.3823], ["N", "4e", 0.2585, 0.6242, 0.5288], ["N", "4e", 0.3397, 0.0685, 0.6762]], "relaxed_in": "r²SCAN", "starting_structure": "a calculated one from the Materials Project"}, "ground_state": {"method": "r²SCAN", "program": "dft", "energy_above_hull_meV_per_atom": 0, "magnetic_order": "none"}, "notes_on_the_results": {"notes": ["The bands have a gap of 3.10 eV, against a gap of 3.10 eV without spin–orbit coupling.", "Within 0.3 eV of their bottom, the conduction bands have minima at Γ (one valley), at a point near k = (0.25, 0.4, −0.11) (4 valleys, 0.16 eV higher) and at Γ (one valley, 0.23 eV higher). Here k is in the reciprocal axes of the conventional cell. Valleys with a barrier of under 15 meV between them count as one. Where two bands cross, the interpolation can make the crossing look like a valley.", "The sums count the calculated bands' states within 1.2 eV of the band edges, with BoltzTraP2's limit on the Fermi function's argument (fd._FD_XMAX) set to 60. For the second set, our script finds the mean squared velocity at each energy in bins of 0.005 meV, on up to eight randomly shifted k-meshes.", "BoltzTraP2 interpolated the bands from 433 k-points that symmetry leaves distinct, and misses further points near the edges by about 2 meV. The crystal's lattice planes lie up to 9.7 Å apart, so each k-point near a band edge was put on a line of 12 across the zone, at right angles to those planes. As a check, the sums were repeated with lines of half as many, and with a Fourier series that is smoother from one line to the next, each time with other random shifts. That changes the given tables of Seebeck coefficients and conductivities by 2% or less, with a coefficient's size taken as at least 86 μV/K and at most 500.", "The highest power factor is sought among the dopings of 10¹⁷ to 10²¹ per cm³ that give the coefficient the carriers' own sign, and leave the Fermi level within 0.5 eV of the gap. At 900 K it is still rising at one of those limits."]}, "run_times": {"this_property": ["r²SCAN+SOC single point with band energies, 3 runs (28 atoms, 24 k-points): from 32 s (bands at 26 k-points) to 83 s (bands at 111 k-points) on 16 vCPUs (AMD EPYC), summing to 2.5 min.", "r²SCAN+SOC single point with band energies, 2 runs (28 atoms, 24 k-points, bands at 155 k-points): 2.5 to 4.3 min each on 16 vCPUs (Intel Xeon).", "BoltzTraP2, band interpolation and Boltzmann transport, 3 runs (28 atoms, 28 bands): from 21 s (433 irreducible k-points) to 23 s (286 irreducible k-points) on 4 vCPUs, summing to 66 s.", "BoltzTraP2, band interpolation and search for valleys (28 atoms, 28 bands, 129 irreducible k-points): 4 s on 4 vCPUs (AMD EPYC).", "Together these used 2.6 vCPU-hours."]}}